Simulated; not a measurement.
{"formula": "NiCu5Zn", "space_group": "Cm", "property": "Bader charges", "method": {"name": "r²SCAN, with Bader's analysis of the density", "program": "our DFT code", "known_error": "In our tests on over 100 crystals, our DFT code's and VASP's mean charges of an element differed by 0.01 e in the median, and by about 0.3 e at most, in perchlorates, where our DFT code's match a calculation with all the electrons."}, "notes": ["A Bader charge is not an oxidation state: in a salt it's usually smaller, and in an alloy it also counts how the atoms share the space.", "Our own script averages the atoms' charges, and gives any maximum of the density on a bond between two like atoms of a non-metal or metalloid to those atoms.", "Electrons between the atoms, as in an electride, count as an atom's unless the density has a maximum there."], "values": {"mean_charges_e": {"Ni": -0.11, "Cu": -0.03, "Zn": 0.26}, "mean_basin_volumes_Å3": {"Ni": 11.6, "Cu": 11.5, "Zn": 11.4}}, "structure": {"cell": {"a": 7.978, "b": 3.617, "c": 5.64, "beta": 98.17}, "sites": [["Ni", "2a", 0, 0, 0], ["Cu", "2a", 0.1426, 0, 0.4244], ["Cu", "2a", 0.2848, 0, 0.861], ["Cu", "2a", 0.4306, 0, 0.2797], ["Cu", "2a", 0.5716, 0, 0.7192], ["Cu", "2a", 0.7144, 0, 0.1417], ["Zn", "2a", 0.8589, 0, 0.5747]], "relaxed_in": "r²SCAN", "starting_structure": "a calculated one from the Alexandria database"}, "ground_state": {"method": "r²SCAN", "program": "our DFT code", "energy_above_hull_meV_per_atom": 40, "magnetic_order": "none"}, "run_times": {"this_property": ["Our DFT code, r²SCAN single point with Bader charges (7 atoms, 1,280 k-points): 33 s on 16 vCPUs (AMD EPYC)."]}}